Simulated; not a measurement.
{"formula": "La3AgSiS7", "space_group": "P6_3", "property": "Pockels effect", "method": {"name": "r²SCAN perturbation theory for χ⁽²⁾, the Raman tensors, the Born charges and the vibrations at Γ, in a clamped cell at 0 K and at low optical frequency", "program": "The DFT code, with our own scripts for combining those by Veithen, Gonze and Ghosez's formula", "known_error": "In our tests on ten bulk crystals with gaps over 1.5 eV in r²SCAN, a main entry was typically 16% from the measured one and 0.6 to 1.3 times it, but three or four times off against films of AlN and GaN, and other entries were rougher."}, "notes": ["r is in Voigt's notation, with x along a and z along c. Symmetry gives the entries that aren't listed, and all change sign in the inverted crystal.", "Each largest value is over all polarisations of the light and directions of the field. The field's sense, which isn't given, is the one that makes r positive, and its parts' signs follow that.", "A field E changes the refractive index n by −n³rE/2.", "The remaining notes are on the crystal's structure and ground state.", "r²SCAN puts Cu's and Ag's filled d levels too high, so such a compound's gap is typically 0.6 to 1.1 eV too narrow, and can close."], "structure": {"cell": {"a": 10.497, "c": 5.817}, "sites": [["Ag", "2a", 0, 0, 0], ["La", "6c", 0.121, 0.3596, 0.0363], ["Si", "2b", "1/3", "2/3", 0.6251], ["S", "2b", "1/3", "2/3", 0.2638], ["S", "6c", 0.0868, 0.2637, 0.5243], ["S", "6c", 0.1194, 0.5935, 0.7659]], "relaxed_in": "r²SCAN", "starting_structure": "a measured one from the Crystallography Open Database"}, "values": {"largest_r_pm_per_V": 0.82, "largest_n3r_pm_per_V": 13.4, "largest_n3r_over_the_permittivity_along_the_field_pm_per_V": 0.86, "of_the_largest_r": {"light_polarised": "along c", "field": "along c", "electrons_part_pm_per_V": 0.07, "ions_part_pm_per_V": 0.75, "clamped_permittivity_along_the_field": 15.6, "vibrations_that_give_most": [{"frequency_cm-1": 128, "part_pm_per_V": 0.36, "kinetic_energy": "63% on S, 27% on La and 10% on Si"}, {"frequency_cm-1": 164, "part_pm_per_V": 0.34, "kinetic_energy": "77% on S and 21% on La"}, {"frequency_cm-1": 189, "part_pm_per_V": -0.23, "kinetic_energy": "78% on S and 22% on La"}]}, "r_pm_per_V": {"r33": -0.82, "r51": -0.28, "r13": -0.17, "r41": 0.09}, "electrons_parts_pm_per_V": {"r33": -0.07, "r51": -0.23, "r13": -0.22, "r41": 0.0}, "ions_parts_pm_per_V": {"r33": -0.75, "r51": -0.05, "r13": 0.06, "r41": 0.09}, "refractive_indices_for_light_polarised": {"across c": 2.551, "along c": 2.539}}, "ground_state": {"method": "r²SCAN", "program": "dft", "energy_above_hull_meV_per_atom": 0, "magnetic_order": "none"}, "notes_on_the_results": {"notes": ["The electrons' response keeps r²SCAN's own gap, which is about 2.3 eV on its k-mesh, though a mesh can miss the band edges. The cell is clamped, as above its acoustic resonances, so the part that a piezoelectric strain adds is left out.", "The product n³r is largest for about the same light and field as r.", "The ratio of n³r to the clamped permittivity along the field is largest for about the same light and field as r."]}, "run_times": {"this_property": ["r²SCAN DFPT Raman tensors and χ⁽²⁾ with their ground state (24 atoms, 36 k-points, further k-points of its own for the field's response): 4.3 min on 16 vCPUs (AMD EPYC).", "r²SCAN DFPT Γ-point phonons, permittivity and Born charges with their ground state (24 atoms, 45 k-points, further k-points of its own for the field's response): 2.6 min on 16 vCPUs (AMD EPYC).", "Together these used 1.8 vCPU-hours."]}}